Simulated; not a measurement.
{"material": "amorphous Ga₀.₈Hf₀.₂O₁.₆ on 4H-SiC", "family": "amorphous insulators on GaN and silicon carbide", "design": {"channel": "4H-SiC", "host": "Ga", "guest": "Hf", "share": 0.2, "nitrogen": 0}, "what": "one periodic stack of amorphous Ga₀.₈Hf₀.₂O₁.₆ and 4H-SiC(0001), with two interfaces", "formula": "Ga32Hf8C120H24O76Si120", "method": "Quenched from the melt with the learned potential PET-MAD, and partly relaxed in r²SCAN with the channel's inner planes held. The barriers use this stack's line-up, HSE06 edges for the channel, and dielectric-dependent PBE0 edges for the vibrating glass. The channel is two mirrored halves, whose backs are capped with hydrogen and face each other across a gap.", "check_against_measurements": {"summary": "Barriers for holes were compared with 18 photoemission values from three groups, mostly of simple oxides on GaN. A change of insulator within one group's values was 0.63 eV off, against 1.03 eV for predicting no change, but among the metal oxides alone it was hardly better than predicting no change. Barriers for electrons failed the same check (1.6 eV off, no better than no change), and oxynitrides, the interface's own dipole and the other properties are unchecked.", "properties": {"barrier for holes": {"bar": "missed, with an error in a change of 0.63 eV, where 0.5 was allowed and predicting no change gives 1.03", "least_change_taken_as_resolved": "0.65 eV"}}, "failed": {"barrier for electrons": "an error in a change of 1.63 eV, against a bar of 0.50 and 1.60 for predicting no change"}}, "known_limit": "Against 12 measured cases on GaN and SiC, ten of this method's conduction edges were within about 0.8 eV, as often high as low. MgO's was about 3 eV too low, and that of an oxide of Al and Ti 1.5 eV too high. So a change in the barrier for electrons between insulators was no better than predicting none.", "caveats": ["By our own rule, a cell is partly crystallised if its cations' strongest Bragg peak is over half a perfect crystal's. Glassy ones have 0.15 to 0.4 of it, and some lie between.", "The hybrid's gaps of these glasses can miss those of real films by about 2 eV either way. Silica's is 9.9 eV against a measured 8.9 (Afanas'ev and Stesmans, 2000), and MgO's barriers on GaN are 2.3 eV for holes and 0.1 for electrons, against a measured 1.2 and 2.8 (Supardan and colleagues, 2019)."], "quench_ps": 14.7, "partly_crystallised": false, "strongest_bragg_peak_of_the_cations": 0.34, "barriers_ev": {"electrons": -0.595, "holes": 2.533}, "r2scan_gap_at_one_k_point_ev": 2.068, "largest_force_left_ev_angstrom": 0.113, "structure_from_learned_potential": {"lattice_angstrom": [[9.228, 5.328, 0.0], [-9.228, 5.328, 0.0], [0.0, 0.0, 43.891]], "sites_fractional": [["Si", 0.9982, 0.5024, 0.6235], ["Si", 0.1685, 0.8339, 0.6238], ["Si", 0.0002, 0.9983, 0.6247], ["Si", 0.1626, 0.3311, 0.6227], ["Si", 0.3304, 0.6649, 0.6254], ["Si", 0.3339, 0.1705, 0.6238], ["Si", 0.4991, 0.5027, 0.625], ["Si", 0.6665, 0.8323, 0.6257], ["Si", 0.503, 0.0012, 0.6265], ["Si", 0.6647, 0.3289, 0.6235], ["Si", 0.8297, 0.6631, 0.6238], ["Si", 0.8308, 0.1665, 0.6249], ["C", 0.1666, 0.6667, 0.61], ["C", 0.3353, 0.0015, 0.6109], ["C", 0.1646, 0.1656, 0.6094], ["C", 0.3318, 0.4995, 0.6103], ["C", 0.4983, 0.8317, 0.6117], ["C", 0.5017, 0.3369, 0.6102], ["C", 0.6656, 0.6666, 0.61], ["C", 0.833, 0.0003, 0.6112], ["C", 0.6657, 0.1645, 0.6097], ["C", 0.8312, 0.4981, 0.6097], ["C", 0.999, 0.8307, 0.6104], ["C", 0.9968, 0.3338, 0.6101], ["Si", 0.1669, 0.6667, 0.5669], ["Si", 0.334, 0.0003, 0.5675], ["Si", 0.1661, 0.1662, 0.5668], ["Si", 0.3335, 0.5003, 0.5671], ["Si", 0.4996, 0.8331, 0.5679], ["Si", 0.5004, 0.3343, 0.5671], ["Si", 0.6663, 0.6666, 0.5671], ["Si", 0.833, 0.0, 0.5676], ["Si", 0.6662, 0.1658, 0.567], ["Si", 0.8328, 0.4996, 0.5668], ["Si", 0.9997, 0.8329, 0.5672], ["Si", 0.9989, 0.3332, 0.5669], ["C", 0.1667, 0.5, 0.5528], ["C", 0.3333, 0.8333, 0.5528], ["C", 0.1667, 1.0, 0.5528], ["C", 0.3333, 0.3333, 0.5528], ["C", 0.5, 0.6667, 0.5528], ["C", 0.5, 0.1667, 0.5528], ["C", 0.6667, 0.5, 0.5528], ["C", 0.8333, 0.8333, 0.5528], ["C", 0.6667, 1.0, 0.5528], ["C", 0.8333, 0.3333, 0.5528], ["C", 0.0, 0.6667, 0.5528], ["C", 0.0, 0.1667, 0.5528], ["Si", 0.1667, 0.5, 0.5096], ["Si", 0.3333, 0.8333, 0.5096], ["Si", 0.1667, 1.0, 0.5096], ["Si", 0.3333, 0.3333, 0.5096], ["Si", 0.5, 0.6667, 0.5096], ["Si", 0.5, 0.1667, 0.5096], ["Si", 0.6667, 0.5, 0.5096], ["Si", 0.8333, 0.8333, 0.5096], ["Si", 0.6667, 1.0, 0.5096], ["Si", 0.8333, 0.3333, 0.5096], ["Si", 0.0, 0.6667, 0.5096], ["Si", 0.0, 0.1667, 0.5096], ["C", 0.1667, 0.6667, 0.4953], ["C", 0.3333, 0.0, 0.4953], ["C", 0.1667, 0.1667, 0.4953], ["C", 0.3333, 0.5, 0.4953], ["C", 0.5, 0.8333, 0.4953], ["C", 0.5, 0.3333, 0.4953], ["C", 0.6667, 0.6667, 0.4953], ["C", 0.8333, 0.0, 0.4953], ["C", 0.6667, 0.1667, 0.4953], ["C", 0.8333, 0.5, 0.4953], ["C", 0.0, 0.8333, 0.4953], ["C", 0.0, 0.3333, 0.4953], ["Si", 0.1667, 0.6667, 0.4523], ["Si", 0.3333, 0.0, 0.4523], ["Si", 0.1667, 0.1667, 0.4523], ["Si", 0.3333, 0.5, 0.4523], ["Si", 0.5, 0.8333, 0.4523], ["Si", 0.5, 0.3333, 0.4523], ["Si", 0.6667, 0.6667, 0.4523], ["Si", 0.8333, 0.0, 0.4523], ["Si", 0.6667, 0.1667, 0.4523], ["Si", 0.8333, 0.5, 0.4523], ["Si", 0.0, 0.8333, 0.4523], ["Si", 0.0, 0.3333, 0.4523], ["C", 1.0, 0.5, 0.4381], ["C", 0.1667, 0.8333, 0.4381], ["C", 0.0, 0.0, 0.4381], ["C", 0.1667, 0.3333, 0.4381], ["C", 0.3333, 0.6667, 0.4381], ["C", 0.3333, 0.1667, 0.4381], ["C", 0.5, 0.5, 0.4381], ["C", 0.6667, 0.8333, 0.4381], ["C", 0.5, 1.0, 0.4381], ["C", 0.6667, 0.3333, 0.4381], ["C", 0.8333, 0.6667, 0.4381], ["C", 0.8333, 0.1667, 0.4381], ["Si", 1.0, 0.5, 0.3949], ["Si", 0.1667, 0.8333, 0.3949], ["Si", 0.0, 0.0, 0.3949], ["Si", 0.1667, 0.3333, 0.3949], ["Si", 0.3333, 0.6667, 0.3949], ["Si", 0.3333, 0.1667, 0.3949], ["Si", 0.5, 0.5, 0.3949], ["Si", 0.6667, 0.8333, 0.3949], ["Si", 0.5, 1.0, 0.3949], ["Si", 0.6667, 0.3333, 0.3949], ["Si", 0.8333, 0.6667, 0.3949], ["Si", 0.8333, 0.1667, 0.3949], ["C", 0.1667, 0.6667, 0.3805], ["C", 0.3333, 0.0, 0.3805], ["C", 0.1667, 0.1667, 0.3805], ["C", 0.3333, 0.5, 0.3805], ["C", 0.5, 0.8333, 0.3805], ["C", 0.5, 0.3333, 0.3805], ["C", 0.6667, 0.6667, 0.3805], ["C", 0.8333, 0.0, 0.3805], ["C", 0.6667, 0.1667, 0.3805], ["C", 0.8333, 0.5, 0.3805], ["C", 0.0, 0.8333, 0.3805], ["C", 0.0, 0.3333, 0.3805], ["H", 0.1667, 0.6667, 0.3562], ["H", 0.3333, 0.0, 0.3562], ["H", 0.1667, 0.1667, 0.3562], ["H", 0.3333, 0.5, 0.3562], ["H", 0.5, 0.8333, 0.3562], ["H", 0.5, 0.3333, 0.3562], ["H", 0.6667, 0.6667, 0.3562], ["H", 0.8333, 0.0, 0.3562], ["H", 0.6667, 0.1667, 0.3562], ["H", 0.8333, 0.5, 0.3562], ["H", 0.0, 0.8333, 0.3562], ["H", 0.0, 0.3333, 0.3562], ["Si", 0.001, 0.5048, 0.0005], ["Si", 0.1675, 0.8374, 0.0008], ["Si", 0.9972, 0.0039, 0.0004], ["Si", 0.1661, 0.3374, 0.9981], ["Si", 0.3312, 0.67, 0.9999], ["Si", 0.3338, 0.1694, 1.0], ["Si", 0.4995, 0.5037, 0.9991], ["Si", 0.6643, 0.838, 0.0002], ["Si", 0.4999, 0.003, 0.9995], ["Si", 0.67, 0.3383, 0.9993], ["Si", 0.8304, 0.6683, 0.9993], ["Si", 0.8337, 0.171, 0.9989], ["C", 0.1665, 0.6686, 0.0151], ["C", 0.3349, 0.0039, 0.0146], ["C", 0.1667, 0.1714, 0.0137], ["C", 0.3324, 0.5024, 0.0132], ["C", 0.4972, 0.8355, 0.0142], ["C", 0.5022, 0.3381, 0.0135], ["C", 0.6658, 0.6703, 0.0139], ["C", 0.8302, 0.004, 0.0145], ["C", 0.6668, 0.1698, 0.0137], ["C", 0.8343, 0.5043, 0.0142], ["C", 0.9975, 0.8353, 0.0138], ["C", 0.0002, 0.3361, 0.0135], ["Si", 0.1667, 0.6668, 0.0576], ["Si", 0.3339, 0.0008, 0.0573], ["Si", 0.1668, 0.1679, 0.0569], ["Si", 0.333, 0.5001, 0.0568], ["Si", 0.4993, 0.8337, 0.0573], ["Si", 0.5006, 0.3343, 0.0568], ["Si", 0.6667, 0.6672, 0.0571], ["Si", 0.8325, 0.0008, 0.0573], ["Si", 0.6667, 0.1671, 0.057], ["Si", 0.8335, 0.5009, 0.0573], ["Si", 0.9992, 0.8334, 0.057], ["Si", 0.0001, 0.3335, 0.0569], ["C", 0.1667, 0.5, 0.0716], ["C", 0.3333, 0.8333, 0.0716], ["C", 0.1667, 1.0, 0.0716], ["C", 0.3333, 0.3333, 0.0716], ["C", 0.5, 0.6667, 0.0716], ["C", 0.5, 0.1667, 0.0716], ["C", 0.6667, 0.5, 0.0716], ["C", 0.8333, 0.8333, 0.0716], ["C", 0.6667, 1.0, 0.0716], ["C", 0.8333, 0.3333, 0.0716], ["C", 0.0, 0.6667, 0.0716], ["C", 0.0, 0.1667, 0.0716], ["Si", 0.1667, 0.5, 0.1147], ["Si", 0.3333, 0.8333, 0.1147], ["Si", 0.1667, 1.0, 0.1147], ["Si", 0.3333, 0.3333, 0.1147], ["Si", 0.5, 0.6667, 0.1147], ["Si", 0.5, 0.1667, 0.1147], ["Si", 0.6667, 0.5, 0.1147], ["Si", 0.8333, 0.8333, 0.1147], ["Si", 0.6667, 1.0, 0.1147], ["Si", 0.8333, 0.3333, 0.1147], ["Si", 0.0, 0.6667, 0.1147], ["Si", 0.0, 0.1667, 0.1147], ["C", 0.1667, 0.6667, 0.1291], ["C", 0.3333, 0.0, 0.1291], ["C", 0.1667, 0.1667, 0.1291], ["C", 0.3333, 0.5, 0.1291], ["C", 0.5, 0.8333, 0.1291], ["C", 0.5, 0.3333, 0.1291], ["C", 0.6667, 0.6667, 0.1291], ["C", 0.8333, 0.0, 0.1291], ["C", 0.6667, 0.1667, 0.1291], ["C", 0.8333, 0.5, 0.1291], ["C", 0.0, 0.8333, 0.1291], ["C", 0.0, 0.3333, 0.1291], ["Si", 0.1667, 0.6667, 0.1721], ["Si", 0.3333, 0.0, 0.1721], ["Si", 0.1667, 0.1667, 0.1721], ["Si", 0.3333, 0.5, 0.1721], ["Si", 0.5, 0.8333, 0.1721], ["Si", 0.5, 0.3333, 0.1721], ["Si", 0.6667, 0.6667, 0.1721], ["Si", 0.8333, 0.0, 0.1721], ["Si", 0.6667, 0.1667, 0.1721], ["Si", 0.8333, 0.5, 0.1721], ["Si", 0.0, 0.8333, 0.1721], ["Si", 0.0, 0.3333, 0.1721], ["C", 1.0, 0.5, 0.1863], ["C", 0.1667, 0.8333, 0.1863], ["C", 0.0, 0.0, 0.1863], ["C", 0.1667, 0.3333, 0.1863], ["C", 0.3333, 0.6667, 0.1863], ["C", 0.3333, 0.1667, 0.1863], ["C", 0.5, 0.5, 0.1863], ["C", 0.6667, 0.8333, 0.1863], ["C", 0.5, 1.0, 0.1863], ["C", 0.6667, 0.3333, 0.1863], ["C", 0.8333, 0.6667, 0.1863], ["C", 0.8333, 0.1667, 0.1863], ["Si", 1.0, 0.5, 0.2295], ["Si", 0.1667, 0.8333, 0.2295], ["Si", 0.0, 0.0, 0.2295], ["Si", 0.1667, 0.3333, 0.2295], ["Si", 0.3333, 0.6667, 0.2295], ["Si", 0.3333, 0.1667, 0.2295], ["Si", 0.5, 0.5, 0.2295], ["Si", 0.6667, 0.8333, 0.2295], ["Si", 0.5, 1.0, 0.2295], ["Si", 0.6667, 0.3333, 0.2295], ["Si", 0.8333, 0.6667, 0.2295], ["Si", 0.8333, 0.1667, 0.2295], ["C", 0.1667, 0.6667, 0.2438], ["C", 0.3333, 0.0, 0.2438], ["C", 0.1667, 0.1667, 0.2438], ["C", 0.3333, 0.5, 0.2438], ["C", 0.5, 0.8333, 0.2438], ["C", 0.5, 0.3333, 0.2438], ["C", 0.6667, 0.6667, 0.2438], ["C", 0.8333, 0.0, 0.2438], ["C", 0.6667, 0.1667, 0.2438], ["C", 0.8333, 0.5, 0.2438], ["C", 0.0, 0.8333, 0.2438], ["C", 0.0, 0.3333, 0.2438], ["H", 0.1667, 0.6667, 0.2682], ["H", 0.3333, 0.0, 0.2682], ["H", 0.1667, 0.1667, 0.2682], ["H", 0.3333, 0.5, 0.2682], ["H", 0.5, 0.8333, 0.2682], ["H", 0.5, 0.3333, 0.2682], ["H", 0.6667, 0.6667, 0.2682], ["H", 0.8333, 0.0, 0.2682], ["H", 0.6667, 0.1667, 0.2682], ["H", 0.8333, 0.5, 0.2682], ["H", 0.0, 0.8333, 0.2682], ["H", 0.0, 0.3333, 0.2682], ["O", 0.8318, 0.1775, 0.6629], ["O", 0.982, 0.7727, 0.863], ["O", 0.6905, 0.504, 0.7112], ["O", 0.1577, 0.4783, 0.7074], ["O", 0.6225, 0.0063, 0.91], ["O", 0.1348, 0.9812, 0.9175], ["Ga", 0.3169, 0.4825, 0.6832], ["Ga", 0.6631, 0.1729, 0.9384], ["O", 0.0186, 0.7487, 0.71], ["Ga", 0.9108, 0.3949, 0.7489], ["O", 0.227, 0.0435, 0.7124], ["O", 0.8075, 0.6505, 0.9612], ["Ga", 0.1701, 0.6911, 0.9415], ["O", 0.1826, 0.9096, 0.7609], ["O", 0.3241, 0.6737, 0.9615], ["O", 0.5689, 0.1771, 0.8503], ["O", 0.7953, 0.1936, 0.8648], ["Ga", 0.9971, 0.3063, 0.9322], ["O", 0.5075, 0.1686, 0.7141], ["Ga", 0.3996, 0.1721, 0.8448], ["Hf", 0.1677, 0.8568, 0.888], ["O", 0.0722, 0.2753, 0.8417], ["O", 0.493, 0.519, 0.663], ["Ga", 0.6057, 0.04, 0.8697], ["Hf", 0.9728, 0.1441, 0.7979], ["Ga", 0.227, 0.9013, 0.8012], ["O", 0.3509, 0.3543, 0.9076], ["Hf", 0.3385, 0.7342, 0.8346], ["O", 0.671, 0.8197, 0.6625], ["O", 0.8014, 0.8107, 0.9113], ["Ga", 0.6684, 0.4478, 0.7523], ["O", 0.9838, 0.0155, 0.9647], ["O", 0.8476, 0.3479, 0.9155], ["O", 0.807, 0.4799, 0.8432], ["O", 0.0457, 0.5874, 0.7462], ["O", 0.3345, 0.1868, 0.6596], ["O", 0.7438, 0.0434, 0.7935], ["O", 0.1801, 0.2368, 0.777], ["O", 0.2887, 0.5236, 0.7623], ["Hf", 0.1531, 0.6703, 0.6948], ["Ga", 0.9764, 0.637, 0.8341], ["Ga", 0.3745, 0.2228, 0.6992], ["O", 0.4982, 0.5158, 0.9614], ["O", 0.35, 0.5599, 0.8512], ["O", 0.551, 0.8822, 0.8452], ["Hf", 0.3486, 0.1814, 0.9189], ["O", 0.975, 0.1407, 0.9073], ["Ga", 0.4878, 0.8396, 0.9321], ["O", 0.6829, 0.6984, 0.8487], ["O", 0.7319, 0.5216, 0.9016], ["O", 0.4918, 0.6714, 0.9169], ["O", 0.5219, 0.0107, 0.6632], ["O", 0.1649, 0.3541, 0.96], ["Ga", 0.651, 0.1061, 0.7661], ["Ga", 0.5084, 0.5529, 0.836], ["O", 0.881, 0.9974, 0.8361], ["O", 0.2733, 0.8748, 0.8446], ["Ga", 0.8608, 0.023, 0.7308], ["Ga", 0.7993, 0.6936, 0.8798], ["O", 0.6912, 0.344, 0.9621], ["Ga", 0.0831, 0.9182, 0.6869], ["O", 0.0042, 0.9912, 0.6615], ["O", 0.7829, 0.6286, 0.7671], ["O", 0.4615, 0.0312, 0.7705], ["O", 0.1691, 0.8259, 0.6616], ["O", 0.2995, 0.099, 0.8094], ["O", 0.3266, 0.3592, 0.7133], ["Ga", 0.9642, 0.975, 0.9256], ["O", 0.5153, 0.005, 0.9618], ["Hf", 0.9635, 0.799, 0.7553], ["O", 0.2888, 0.0843, 0.8765], ["Hf", 0.7288, 0.3457, 0.8774], ["O", 0.6523, 0.8343, 0.9628], ["O", 0.4415, 0.3605, 0.8293], ["O", 0.1545, 0.3377, 0.6601], ["Hf", 0.6811, 0.6904, 0.6939], ["O", 0.1541, 0.4532, 0.9071], ["O", 0.5422, 0.6683, 0.7253], ["Ga", 0.9296, 0.1362, 0.8672], ["O", 0.027, 0.666, 0.9139], ["O", 0.3146, 0.8138, 0.9103], ["O", 0.9832, 0.2958, 0.7688], ["O", 0.9919, 0.513, 0.6618], ["O", 0.1732, 0.8343, 0.9647], ["Ga", 0.237, 0.6635, 0.7574], ["O", 0.019, 0.1916, 0.7163], ["Ga", 0.8534, 0.5229, 0.9359], ["Ga", 0.4881, 0.594, 0.763], ["O", 0.8523, 0.8543, 0.7167], ["O", 0.8142, 0.643, 0.6615], ["O", 0.1216, 0.587, 0.8464], ["O", 0.4908, 0.4159, 0.7668], ["O", 0.7273, 0.3187, 0.7653], ["Ga", 0.9932, 0.3053, 0.6869], ["O", 0.5534, 0.2201, 0.9096], ["O", 0.8365, 0.1854, 0.9608], ["O", 0.0264, 0.7587, 0.8017], ["O", 0.7089, 0.0653, 0.7271], ["O", 0.3393, 0.1724, 0.9635], ["Ga", 0.353, 0.2742, 0.7914], ["O", 0.2956, 0.7606, 0.793], ["O", 0.0065, 0.5155, 0.9625], ["O", 0.8525, 0.3507, 0.7074], ["O", 0.9322, 0.978, 0.7682], ["O", 0.3115, 0.7963, 0.7239], ["Ga", 0.8073, 0.4784, 0.6832], ["Ga", 0.6919, 0.8658, 0.8223], ["Ga", 0.1729, 0.3365, 0.7417], ["O", 0.6709, 0.3209, 0.6611], ["Ga", 0.6539, 0.6846, 0.9402], ["O", 0.5394, 0.6885, 0.8014], ["Ga", 0.3344, 0.4886, 0.9306], ["Ga", 0.3495, 0.9908, 0.7359], ["O", 0.3082, 0.6476, 0.6633], ["Ga", 0.6506, 0.1468, 0.6908], ["Ga", 0.1583, 0.4458, 0.8648]]}, "structure_after_r2scan": {"lattice_angstrom": [[9.228, 5.328, 0.0], [-9.228, 5.328, 0.0], [0.0, 0.0, 43.891]], "sites_fractional": [["Si", 0.9991, 0.5006, 0.6233], ["Si", 0.1685, 0.8328, 0.6236], ["Si", 0.0019, 0.9966, 0.6249], ["Si", 0.163, 0.3291, 0.6226], ["Si", 0.3325, 0.6635, 0.6244], ["Si", 0.3349, 0.1697, 0.6239], ["Si", 0.4998, 0.5007, 0.6248], ["Si", 0.668, 0.831, 0.626], ["Si", 0.5034, 0.9996, 0.6263], ["Si", 0.6665, 0.328, 0.6241], ["Si", 0.8309, 0.6618, 0.6238], ["Si", 0.8318, 0.1648, 0.625], ["C", 0.1675, 0.6656, 0.6098], ["C", 0.3356, 0.0006, 0.611], ["C", 0.1654, 0.1644, 0.6095], ["C", 0.3324, 0.4972, 0.6101], ["C", 0.5001, 0.8309, 0.6115], ["C", 0.5033, 0.3357, 0.6103], ["C", 0.6664, 0.6653, 0.6102], ["C", 0.8341, 0.999, 0.6114], ["C", 0.6667, 0.1636, 0.6099], ["C", 0.8321, 0.497, 0.6097], ["C", 0.9993, 0.8292, 0.6102], ["C", 0.9975, 0.3323, 0.6101], ["Si", 0.1669, 0.6665, 0.5668], ["Si", 0.3341, 0.0002, 0.5675], ["Si", 0.1661, 0.1659, 0.5669], ["Si", 0.3336, 0.4996, 0.567], ["Si", 0.5001, 0.833, 0.5678], ["Si", 0.501, 0.3343, 0.5672], ["Si", 0.6664, 0.6663, 0.5672], ["Si", 0.8332, 0.9998, 0.5677], ["Si", 0.6665, 0.1658, 0.5671], ["Si", 0.8328, 0.4993, 0.5668], ["Si", 0.9997, 0.8326, 0.5671], ["Si", 0.9989, 0.3328, 0.5669], ["C", 0.1667, 0.5, 0.5528], ["C", 0.3333, 0.8333, 0.5528], ["C", 0.1667, 1.0, 0.5528], ["C", 0.3333, 0.3333, 0.5528], ["C", 0.5, 0.6667, 0.5528], ["C", 0.5, 0.1667, 0.5528], ["C", 0.6667, 0.5, 0.5528], ["C", 0.8333, 0.8333, 0.5528], ["C", 0.6667, 1.0, 0.5528], ["C", 0.8333, 0.3333, 0.5528], ["C", 0.0, 0.6667, 0.5528], ["C", 0.0, 0.1667, 0.5528], ["Si", 0.1667, 0.5, 0.5096], ["Si", 0.3333, 0.8333, 0.5096], ["Si", 0.1667, 1.0, 0.5096], ["Si", 0.3333, 0.3333, 0.5096], ["Si", 0.5, 0.6667, 0.5096], ["Si", 0.5, 0.1667, 0.5096], ["Si", 0.6667, 0.5, 0.5096], ["Si", 0.8333, 0.8333, 0.5096], ["Si", 0.6667, 1.0, 0.5096], ["Si", 0.8333, 0.3333, 0.5096], ["Si", 0.0, 0.6667, 0.5096], ["Si", 0.0, 0.1667, 0.5096], ["C", 0.1667, 0.6667, 0.4953], ["C", 0.3333, 0.0, 0.4953], ["C", 0.1667, 0.1667, 0.4953], ["C", 0.3333, 0.5, 0.4953], ["C", 0.5, 0.8333, 0.4953], ["C", 0.5, 0.3333, 0.4953], ["C", 0.6667, 0.6667, 0.4953], ["C", 0.8333, 0.0, 0.4953], ["C", 0.6667, 0.1667, 0.4953], ["C", 0.8333, 0.5, 0.4953], ["C", 0.0, 0.8333, 0.4953], ["C", 0.0, 0.3333, 0.4953], ["Si", 0.1667, 0.6667, 0.4523], ["Si", 0.3333, 0.0, 0.4523], ["Si", 0.1667, 0.1667, 0.4523], ["Si", 0.3333, 0.5, 0.4523], ["Si", 0.5, 0.8333, 0.4523], ["Si", 0.5, 0.3333, 0.4523], ["Si", 0.6667, 0.6667, 0.4523], ["Si", 0.8333, 0.0, 0.4523], ["Si", 0.6667, 0.1667, 0.4523], ["Si", 0.8333, 0.5, 0.4523], ["Si", 0.0, 0.8333, 0.4523], ["Si", 0.0, 0.3333, 0.4523], ["C", 1.0, 0.5, 0.4381], ["C", 0.1667, 0.8333, 0.4381], ["C", 0.0, 0.0, 0.4381], ["C", 0.1667, 0.3333, 0.4381], ["C", 0.3333, 0.6667, 0.4381], ["C", 0.3333, 0.1667, 0.4381], ["C", 0.5, 0.5, 0.4381], ["C", 0.6667, 0.8333, 0.4381], ["C", 0.5, 1.0, 0.4381], ["C", 0.6667, 0.3333, 0.4381], ["C", 0.8333, 0.6667, 0.4381], ["C", 0.8333, 0.1667, 0.4381], ["Si", 1.0, 0.5, 0.3949], ["Si", 0.1667, 0.8333, 0.3949], ["Si", 0.0, 0.0, 0.3949], ["Si", 0.1667, 0.3333, 0.3949], ["Si", 0.3333, 0.6667, 0.3949], ["Si", 0.3333, 0.1667, 0.3949], ["Si", 0.5, 0.5, 0.3949], ["Si", 0.6667, 0.8333, 0.3949], ["Si", 0.5, 1.0, 0.3949], ["Si", 0.6667, 0.3333, 0.3949], ["Si", 0.8333, 0.6667, 0.3949], ["Si", 0.8333, 0.1667, 0.3949], ["C", 0.1667, 0.6667, 0.3805], ["C", 0.3333, 0.0, 0.3805], ["C", 0.1667, 0.1667, 0.3805], ["C", 0.3333, 0.5, 0.3805], ["C", 0.5, 0.8333, 0.3805], ["C", 0.5, 0.3333, 0.3805], ["C", 0.6667, 0.6667, 0.3805], ["C", 0.8333, 0.0, 0.3805], ["C", 0.6667, 0.1667, 0.3805], ["C", 0.8333, 0.5, 0.3805], ["C", 0.0, 0.8333, 0.3805], ["C", 0.0, 0.3333, 0.3805], ["H", 0.1667, 0.6667, 0.3562], ["H", 0.3333, 0.0, 0.3562], ["H", 0.1667, 0.1667, 0.3562], ["H", 0.3333, 0.5, 0.3562], ["H", 0.5, 0.8333, 0.3562], ["H", 0.5, 0.3333, 0.3562], ["H", 0.6667, 0.6667, 0.3562], ["H", 0.8333, 0.0, 0.3562], ["H", 0.6667, 0.1667, 0.3562], ["H", 0.8333, 0.5, 0.3562], ["H", 0.0, 0.8333, 0.3562], ["H", 0.0, 0.3333, 0.3562], ["Si", 0.0008, 0.5029, 0.001], ["Si", 0.1671, 0.8354, 0.001], ["Si", 0.9972, 0.0007, 0.0005], ["Si", 0.166, 0.335, 0.9985], ["Si", 0.3315, 0.6684, 0.0005], ["Si", 0.3335, 0.167, 0.0], ["Si", 0.4988, 0.5006, 0.9995], ["Si", 0.664, 0.8349, 0.0004], ["Si", 0.4998, 0.0007, 0.0], ["Si", 0.6702, 0.3356, 0.9995], ["Si", 0.83, 0.6652, 0.9995], ["Si", 0.834, 0.168, 0.9993], ["C", 0.1665, 0.6672, 0.0153], ["C", 0.3345, 0.0019, 0.0146], ["C", 0.1665, 0.1689, 0.0136], ["C", 0.3321, 0.5004, 0.0134], ["C", 0.4979, 0.8338, 0.0144], ["C", 0.502, 0.3355, 0.0134], ["C", 0.6655, 0.6677, 0.0139], ["C", 0.8305, 0.0012, 0.0145], ["C", 0.6671, 0.1676, 0.0138], ["C", 0.8339, 0.5019, 0.0144], ["C", 0.9973, 0.8329, 0.0139], ["C", 0.0002, 0.3342, 0.0135], ["Si", 0.1667, 0.6666, 0.0577], ["Si", 0.3338, 0.0004, 0.0573], ["Si", 0.1667, 0.1674, 0.0569], ["Si", 0.3328, 0.4996, 0.057], ["Si", 0.4994, 0.8334, 0.0574], ["Si", 0.5007, 0.3338, 0.0568], ["Si", 0.6666, 0.6668, 0.0571], ["Si", 0.8324, 0.0002, 0.0573], ["Si", 0.6666, 0.1667, 0.057], ["Si", 0.8333, 0.5005, 0.0573], ["Si", 0.999, 0.8329, 0.0571], ["Si", 0.0001, 0.3331, 0.057], ["C", 0.1667, 0.5, 0.0716], ["C", 0.3333, 0.8333, 0.0716], ["C", 0.1667, 1.0, 0.0716], ["C", 0.3333, 0.3333, 0.0716], ["C", 0.5, 0.6667, 0.0716], ["C", 0.5, 0.1667, 0.0716], ["C", 0.6667, 0.5, 0.0716], ["C", 0.8333, 0.8333, 0.0716], ["C", 0.6667, 1.0, 0.0716], ["C", 0.8333, 0.3333, 0.0716], ["C", 0.0, 0.6667, 0.0716], ["C", 0.0, 0.1667, 0.0716], ["Si", 0.1667, 0.5, 0.1147], ["Si", 0.3333, 0.8333, 0.1147], ["Si", 0.1667, 1.0, 0.1147], ["Si", 0.3333, 0.3333, 0.1147], ["Si", 0.5, 0.6667, 0.1147], ["Si", 0.5, 0.1667, 0.1147], ["Si", 0.6667, 0.5, 0.1147], ["Si", 0.8333, 0.8333, 0.1147], ["Si", 0.6667, 1.0, 0.1147], ["Si", 0.8333, 0.3333, 0.1147], ["Si", 0.0, 0.6667, 0.1147], ["Si", 0.0, 0.1667, 0.1147], ["C", 0.1667, 0.6667, 0.1291], ["C", 0.3333, 0.0, 0.1291], ["C", 0.1667, 0.1667, 0.1291], ["C", 0.3333, 0.5, 0.1291], ["C", 0.5, 0.8333, 0.1291], ["C", 0.5, 0.3333, 0.1291], ["C", 0.6667, 0.6667, 0.1291], ["C", 0.8333, 0.0, 0.1291], ["C", 0.6667, 0.1667, 0.1291], ["C", 0.8333, 0.5, 0.1291], ["C", 0.0, 0.8333, 0.1291], ["C", 0.0, 0.3333, 0.1291], ["Si", 0.1667, 0.6667, 0.1721], ["Si", 0.3333, 0.0, 0.1721], ["Si", 0.1667, 0.1667, 0.1721], ["Si", 0.3333, 0.5, 0.1721], ["Si", 0.5, 0.8333, 0.1721], ["Si", 0.5, 0.3333, 0.1721], ["Si", 0.6667, 0.6667, 0.1721], ["Si", 0.8333, 0.0, 0.1721], ["Si", 0.6667, 0.1667, 0.1721], ["Si", 0.8333, 0.5, 0.1721], ["Si", 0.0, 0.8333, 0.1721], ["Si", 0.0, 0.3333, 0.1721], ["C", 1.0, 0.5, 0.1863], ["C", 0.1667, 0.8333, 0.1863], ["C", 0.0, 0.0, 0.1863], ["C", 0.1667, 0.3333, 0.1863], ["C", 0.3333, 0.6667, 0.1863], ["C", 0.3333, 0.1667, 0.1863], ["C", 0.5, 0.5, 0.1863], ["C", 0.6667, 0.8333, 0.1863], ["C", 0.5, 1.0, 0.1863], ["C", 0.6667, 0.3333, 0.1863], ["C", 0.8333, 0.6667, 0.1863], ["C", 0.8333, 0.1667, 0.1863], ["Si", 1.0, 0.5, 0.2295], ["Si", 0.1667, 0.8333, 0.2295], ["Si", 0.0, 0.0, 0.2295], ["Si", 0.1667, 0.3333, 0.2295], ["Si", 0.3333, 0.6667, 0.2295], ["Si", 0.3333, 0.1667, 0.2295], ["Si", 0.5, 0.5, 0.2295], ["Si", 0.6667, 0.8333, 0.2295], ["Si", 0.5, 1.0, 0.2295], ["Si", 0.6667, 0.3333, 0.2295], ["Si", 0.8333, 0.6667, 0.2295], ["Si", 0.8333, 0.1667, 0.2295], ["C", 0.1667, 0.6667, 0.2438], ["C", 0.3333, 0.0, 0.2438], ["C", 0.1667, 0.1667, 0.2438], ["C", 0.3333, 0.5, 0.2438], ["C", 0.5, 0.8333, 0.2438], ["C", 0.5, 0.3333, 0.2438], ["C", 0.6667, 0.6667, 0.2438], ["C", 0.8333, 0.0, 0.2438], ["C", 0.6667, 0.1667, 0.2438], ["C", 0.8333, 0.5, 0.2438], ["C", 0.0, 0.8333, 0.2438], ["C", 0.0, 0.3333, 0.2438], ["H", 0.1667, 0.6667, 0.2682], ["H", 0.3333, 0.0, 0.2682], ["H", 0.1667, 0.1667, 0.2682], ["H", 0.3333, 0.5, 0.2682], ["H", 0.5, 0.8333, 0.2682], ["H", 0.5, 0.3333, 0.2682], ["H", 0.6667, 0.6667, 0.2682], ["H", 0.8333, 0.0, 0.2682], ["H", 0.6667, 0.1667, 0.2682], ["H", 0.8333, 0.5, 0.2682], ["H", 0.0, 0.8333, 0.2682], ["H", 0.0, 0.3333, 0.2682], ["O", 0.8329, 0.1753, 0.6632], ["O", 0.9846, 0.7591, 0.8629], ["O", 0.6944, 0.4992, 0.7115], ["O", 0.1616, 0.4779, 0.7074], ["O", 0.6232, 0.9942, 0.9111], ["O", 0.1365, 0.971, 0.9171], ["Ga", 0.3159, 0.4698, 0.6833], ["Ga", 0.6651, 0.164, 0.9392], ["O", 0.018, 0.7214, 0.7102], ["Ga", 0.9129, 0.3858, 0.7508], ["O", 0.2226, 0.0222, 0.7112], ["O", 0.8053, 0.6433, 0.9615], ["Ga", 0.169, 0.6873, 0.9425], ["O", 0.188, 0.8967, 0.7611], ["O", 0.3254, 0.6737, 0.9621], ["O", 0.5745, 0.1634, 0.8511], ["O", 0.8001, 0.1781, 0.8657], ["Ga", 0.9985, 0.2921, 0.9318], ["O", 0.5054, 0.1566, 0.7137], ["Ga", 0.4064, 0.1589, 0.845], ["Hf", 0.1706, 0.8463, 0.8878], ["O", 0.0745, 0.2597, 0.8411], ["O", 0.4943, 0.5176, 0.6632], ["Ga", 0.6097, 0.0257, 0.8707], ["Hf", 0.9738, 0.127, 0.7975], ["Ga", 0.2362, 0.8894, 0.8012], ["O", 0.3554, 0.3434, 0.9077], ["Hf", 0.3449, 0.7205, 0.8343], ["O", 0.6729, 0.817, 0.6629], ["O", 0.8027, 0.7979, 0.9115], ["Ga", 0.6687, 0.435, 0.7521], ["O", 0.9843, 0.0091, 0.9647], ["O", 0.8531, 0.3384, 0.9158], ["O", 0.8147, 0.4648, 0.8434], ["O", 0.0375, 0.5783, 0.7551], ["O", 0.3396, 0.1939, 0.6595], ["O", 0.748, 0.0311, 0.7929], ["O", 0.1834, 0.2214, 0.7772], ["O", 0.2912, 0.5115, 0.7619], ["Hf", 0.1686, 0.671, 0.6913], ["Ga", 0.9819, 0.6239, 0.8341], ["Ga", 0.3664, 0.2043, 0.6992], ["O", 0.4967, 0.5097, 0.9617], ["O", 0.352, 0.5436, 0.8507], ["O", 0.5562, 0.8692, 0.8457], ["Hf", 0.3516, 0.1701, 0.9191], ["O", 0.977, 0.1263, 0.9074], ["Ga", 0.4862, 0.8298, 0.9335], ["O", 0.6857, 0.6841, 0.8495], ["O", 0.7346, 0.5076, 0.9014], ["O", 0.4895, 0.6612, 0.9173], ["O", 0.521, 0.0061, 0.663], ["O", 0.1654, 0.3496, 0.96], ["Ga", 0.6556, 0.0924, 0.7652], ["Ga", 0.512, 0.538, 0.8367], ["O", 0.8839, 0.982, 0.8359], ["O", 0.2785, 0.86, 0.8448], ["Ga", 0.8686, 0.0116, 0.7302], ["Ga", 0.8038, 0.6803, 0.8803], ["O", 0.6944, 0.3389, 0.9621], ["Ga", 0.0596, 0.8961, 0.6889], ["O", 0.0093, 0.9891, 0.6615], ["O", 0.7807, 0.6139, 0.7683], ["O", 0.4662, 0.0189, 0.7694], ["O", 0.1672, 0.8223, 0.6613], ["O", 0.3071, 0.0858, 0.8096], ["O", 0.3257, 0.347, 0.7134], ["Ga", 0.9657, 0.9612, 0.9261], ["O", 0.5153, 0.0009, 0.9623], ["Hf", 0.9694, 0.773, 0.7565], ["O", 0.2935, 0.072, 0.8765], ["Hf", 0.7348, 0.332, 0.8777], ["O", 0.6496, 0.8267, 0.9628], ["O", 0.4459, 0.3462, 0.8297], ["O", 0.1539, 0.3342, 0.6602], ["Hf", 0.6806, 0.6822, 0.6932], ["O", 0.1551, 0.4367, 0.9062], ["O", 0.5567, 0.6671, 0.7271], ["Ga", 0.9347, 0.1213, 0.867], ["O", 0.0269, 0.6574, 0.9142], ["O", 0.3151, 0.8064, 0.9111], ["O", 0.9874, 0.2833, 0.7689], ["O", 0.9949, 0.5088, 0.6617], ["O", 0.1728, 0.8322, 0.9648], ["Ga", 0.2331, 0.648, 0.7574], ["O", 0.0228, 0.1856, 0.7161], ["Ga", 0.8534, 0.5135, 0.9366], ["Ga", 0.4914, 0.5824, 0.7635], ["O", 0.8698, 0.8479, 0.714], ["O", 0.8177, 0.6418, 0.6617], ["O", 0.1268, 0.574, 0.8459], ["O", 0.491, 0.4022, 0.7667], ["O", 0.7256, 0.3037, 0.7651], ["Ga", 0.9946, 0.3015, 0.6876], ["O", 0.5568, 0.2102, 0.9101], ["O", 0.8373, 0.1783, 0.9611], ["O", 0.0322, 0.7516, 0.8026], ["O", 0.7159, 0.0562, 0.7262], ["O", 0.3399, 0.1694, 0.9634], ["Ga", 0.3567, 0.2601, 0.7918], ["O", 0.3042, 0.7494, 0.7927], ["O", 0.007, 0.5145, 0.9631], ["O", 0.8608, 0.3506, 0.7086], ["O", 0.9347, 0.9613, 0.7672], ["O", 0.3106, 0.7808, 0.7242], ["Ga", 0.8172, 0.4791, 0.6841], ["Ga", 0.6951, 0.8483, 0.8231], ["Ga", 0.175, 0.3234, 0.7426], ["O", 0.678, 0.3209, 0.6617], ["Ga", 0.6527, 0.6772, 0.9406], ["O", 0.5406, 0.6733, 0.8023], ["Ga", 0.3349, 0.4764, 0.9305], ["Ga", 0.351, 0.9765, 0.7353], ["O", 0.3141, 0.6452, 0.6622], ["Ga", 0.6528, 0.1422, 0.6899], ["Ga", 0.1604, 0.4306, 0.8641]]}, "definitions": "The barrier for holes is the channel's valence edge less the insulator's, and that for electrons is the insulator's conduction edge less the channel's. By our own rule, the glass's valence edge passes over one filled level for every 20 anions, which in oxides usually puts it 0.2 to 0.7 eV under the highest, and with nitrogen can put it further. Its conduction edge passes over up to as many empty levels that are spread over fewer than ten atoms.", "run_times": ["r²SCAN and HSE06 on the channel's crystal (8 atoms): 8 s on 16 vCPUs (Intel Xeon).", "melt, quench and vibrations of the glass with PET-MAD, 6 runs (117 atoms): 2,492 to 3,789 s each on 4 vCPUs (AMD EPYC).", "r²SCAN relaxation of the glass in the DFT code, 6 runs (117 atoms): 137 to 521 s each on 16 vCPUs (AMD EPYC, Intel Xeon).", "levels of the glass in the DFT code, once with HSE06 and twice with dielectric-dependent PBE0, 6 runs (117 atoms): 489 to 868 s each on 16 vCPUs (AMD EPYC).", "melt and quench of the insulator on the channel with PET-MAD, 10 runs (284 atoms): 675 to 10,077 s each on 16 vCPUs (AMD EPYC, Intel Xeon).", "r²SCAN relaxation of the stack in the DFT code, 10 runs (380 atoms): 184 to 358 s each on 16 vCPUs (AMD EPYC, Intel Xeon)."]}